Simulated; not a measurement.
{"formula": "CsNa2VSe4", "space_group": "I-42m", "property": "Bader charges", "method": {"name": "r²SCAN+rVV10, with Bader's analysis of the density", "program": "our DFT code", "known_error": "In our tests on over 100 crystals, our DFT code's and VASP's mean charges of an element differed by 0.01 e in the median, and by about 0.3 e at most, in perchlorates, where our DFT code's match a calculation with all the electrons."}, "notes": ["A Bader charge is not an oxidation state: in a salt it's usually smaller, and in an alloy it also counts how the atoms share the space.", "Our own script averages the atoms' charges, and gives any maximum of the density on a bond between two like atoms of a non-metal or metalloid to those atoms.", "The remaining notes are on the crystal's structure and ground state.", "The gap in r²SCAN+rVV10 is typically 20 to 30% too narrow, by our tests."], "structure": {"cell": {"a": 7.45, "c": 8.94}, "sites": [["Cs", "2a", 0, 0, 0], ["Na", "4d", 0, 0.5, 0.25], ["V", "2b", 0, 0, 0.5], ["Se", "8i", 0.1775, 0.1775, 0.3542]], "relaxed_in": "r²SCAN+rVV10", "starting_structure": "a calculated one from the Alexandria database"}, "values": {"mean_charges_e": {"Cs": 0.78, "Na": 0.86, "V": 1.49, "Se": -0.99}, "mean_basin_volumes_Å3": {"Cs": 37.8, "Na": 11.3, "V": 10.9, "Se": 43.9}}, "ground_state": {"method": "r²SCAN+rVV10", "program": "our DFT code", "energy_above_hull_meV_per_atom": 40, "magnetic_order": "none"}, "run_times": {"this_property": ["Our DFT code, r²SCAN+rVV10 single point with Bader charges (8 atoms, 192 k-points): 46 s on 4 vCPUs (Intel Xeon)."]}}